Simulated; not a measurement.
{"subject": "Diffusion of one Ni adatom on Pt(111) under 3% of biaxial tension", "series": ["Adatoms on Pt(111) under 3% of biaxial tension, in which the adatom changes", "Ni adatoms on Pt(111), under strain, in which the biaxial strain changes"], "substrate": "The cell has Pt₆₄ and one adatom, in 11.42 × 11.42 Å at 60°, and is 22.3 Å high. It was cut from the fcc crystal (a = 3.918 Å in PBEsol), with close-packed rows along x, and its lowest 32 atoms are held. The clean slab was relaxed in each semilocal method, also from one random shake, which found nothing lower by over 0.02 eV. No other reconstruction was tried, whatever the real face does.", "method": {"PBEsol": "Plane-wave PAW in the DFT code, with a cutoff of 420 eV (the middle of a smooth one), 3 × 3 k-points centred on Γ, Gaussian smearing of 0.15 eV extrapolated to zero, and a dipole correction. Spin is collinear, with a free moment. Each site and saddle is converged to 0.03 eV/Å on DFT's own forces, and each saddle's DFT curvature along its path is negative or nearly zero, unless a doubt says otherwise. Forces had an SCF tolerance of 1e-6 eV an atom, which is looser than the default. Each energy had the default, and the program's search for lower electronic states. In a magnetic slab that search keeps the order of the slab's moments.", "r²SCAN+rVV10": "Converged in the same way at its own lattice constant (+0.2%), with a cutoff of 570 eV. Its points began at PBEsol's, and it had no search of its own for other sites or paths.", "RPBE": "Converged in the same way at its own lattice constant (+1.9%), with a cutoff of 420 eV. Its points began at PBEsol's, and it had no search of its own for other sites or paths.", "search": "The learned potential PET-OMat-S v1.0.0 and then PET-OMAD-S v1.0.0, corrected to this case's 15 PBEsol points, proposed the structures. From 6 unlike places it found 2 sites and traced 2 paths between sites, and 4 exchanges with one surface atom, of which DFT followed the lowest if it came within about 0.6 eV of the hops. Every energy here is DFT's, but which sites a saddle joins, and the stability of each point in other directions, rest on that corrected potential. An exchange that DFT didn't follow can still end far below the adatom's lowest site.", "left_out": "The energies have no zero-point or thermal part, and no spin–orbit coupling. The cell is neutral, and the surface has no defects but those named."}, "known_errors": ["No measurement on a strained, capped, alloyed or partly covered metal was compared. Against 87 measured barriers on flat faces, mostly of metals, r²SCAN+rVV10's median error is 26% (0.08 eV), more often too high than too low, which misses our mark of 20%. Between cases that share an adatom or a substrate and differ by over 0.1 eV, it has the right order in 169 of 186 pairs, with a mean error of 47% of the mean difference. The measurements have errors too, and those of different laboratories sometimes differ severalfold. On the 67 that all three have, the median errors are 25% in r²SCAN+rVV10, 26% in PBEsol and 19% in RPBE.", "Against 26 measured adsorption energies of metal atoms, nearly all on metals, r²SCAN+rVV10's median error is 26% (0.53 eV; always guessing the measured median gives 15%), and it binds too strongly in 21. That misses our mark of 10%.", "A harder search from other starts, begun on another potential, was made for 24 random cases of this sort. It changed none of 31 barriers by over 0.03 eV, and 2 more had a value in only one of the searches. Rearranged structures are only met by chance, and it met one over 0.1 eV below the usual search's lowest in 1 of those cases. In one its lowest site was 1.6 eV (20%) higher.", "In 15 random cases on flat metals, two more layers with a finer k-mesh and more vacuum changed barriers by a mean of 0.01 eV (2% of their mean size) and at most 0.03 eV, and adsorption energies by a mean of 0.04 eV (1% or less of their mean size) and at most 0.14 eV. In 1 case the larger cell gave no barrier. In one more the two cells' lowest sites were unlike structures, 2.8 eV apart.", "In 11 random cases on flat metals, a wider cell changed barriers by a mean of 0.01 eV (3% of their mean size) and at most 0.07 eV, and adsorption energies by a mean of 0.04 eV (1% of their mean size) and at most 0.11 eV. In one more the two cells' lowest sites were unlike structures, 1.1 eV apart."], "meanings": "An adsorption energy is from the clean slab and the free atom, and is negative where the atom binds. A barrier for hopping is the highest saddle on the lowest route that was found from the adatom's lowest site to a copy of it, less that site's energy. A structure counts as rearranged, and not as a site, if an atom of the slab has left its place, or if the adatom lies over 2 Å below where it would touch the slab from above (by covalent radii).", "doubts": ["Some of these results are doubtful; see the notes after them."], "energies_eV": {"barrier for hopping, in the easiest direction": {"PBEsol": 0.298, "r²SCAN+rVV10": 0.238, "RPBE": 0.248}, "adsorption energy": {"PBEsol": -4.633, "r²SCAN+rVV10": -4.237, "RPBE": -3.55}}, "agreement_between_methods": ["The barrier for hopping spans 0.060 eV among these 3 methods, or 23% of their mean size.", "The adsorption energy spans 1.083 eV among these 3 methods, or 26% of their mean size.", "They agree on the sign of each energy that more than one of them gives."], "rates_per_second": {"about": "At 25, 100, 250 and 400 °C, for crossing one copy of that saddle from the site that its barrier counts from, by transition-state theory with no tunnelling or recrossing. Every method takes PBEsol's prefactors, which treat the adatom alone, on a held slab, as a quantum harmonic oscillator. The prefactors haven't been checked against measurements, and an error of 0.1 eV in a barrier changes a rate 49-fold at 25 °C and 5.6-fold at 400 °C.", "hopping, in the easiest direction": {"prefactor": "4.2e12, 4.2e12, 4.1e12, 4.1e12 (from vibrations of 5.1, 5.2 and 6.0 THz at the site, and 6.1 and 6.3 THz across the saddle)", "PBEsol": "3.8e7, 3.9e8, 5.6e9, 2.4e10", "r²SCAN+rVV10": "4.0e8, 2.5e9, 2.1e10, 6.8e10", "RPBE": "2.7e8, 1.9e9, 1.7e10, 5.7e10", "fastest_over_slowest": "10, 6.5, 3.8, 2.8"}}, "routes_in_PBEsol": {"barrier for hopping, in the easiest direction": "Routes of this height span the whole plane. On the corrected potential one of them has 2 moves, of 1.6 and 1.6 Å, and advances by (-2.9, 0.0) Å."}, "sites_and_saddles_in_PBEsol": {"lowest site": {"place": "an fcc hollow (above no atom of the second layer)", "nearest_neighbours_A": "3 Pt at 2.36", "height_over_the_clean_slab's_outermost_atom_A": 1.49, "most_displaced_atom_of_the_slab": "Pt, by 0.22 Å", "adatom's_Bader_charge_e": 0.31, "adatom's_Hirshfeld_moment_muB": 0.32, "cell's_moment_muB": 0.55, "change_in_the_work_function_eV": -0.33, "atoms_around_the_adatom_A": "Ni 0.00 0.00 0.00; Pt -1.61 -0.93 -1.45; Pt 0.00 1.86 -1.45; Pt 1.61 -0.93 -1.45; Pt -2.85 1.65 -1.48; Pt 2.86 1.65 -1.48; Pt 0.00 -3.30 -1.48; Pt -1.40 0.81 -3.62; Pt 1.40 0.81 -3.62; Pt 0.00 -1.62 -3.62"}, "saddle of the hop": {"energy_over_the_lowest_site_eV": 0.298, "place": "a bridge", "nearest_neighbours_A": "2 Pt at 2.32", "height_over_the_clean_slab's_outermost_atom_A": 1.59, "most_displaced_atom_of_the_slab": "Pt, by 0.26 Å", "adatom's_Bader_charge_e": 0.34, "adatom's_Hirshfeld_moment_muB": 0.73, "cell's_moment_muB": 1.2, "change_in_the_work_function_eV": -0.38, "adatom's_rough_share_of_the_motion_along_the_path": 0.93, "atoms_around_the_adatom_A": "Ni 0.00 0.00 0.00; Pt -0.82 -1.47 -1.59; Pt 0.87 1.44 -1.59; Pt -2.05 1.18 -1.51; Pt 2.07 -1.19 -1.52; Pt -0.67 0.38 -3.70; Pt -3.59 -1.26 -1.59; Pt -0.70 3.73 -1.59; Pt 0.75 -3.76 -1.58; Pt 3.63 1.24 -1.58"}, "other site 1": {"energy_over_the_lowest_site_eV": 0.108, "place": "an hcp hollow (above an atom of the second layer)", "nearest_neighbours_A": "3 Pt at 2.36", "height_over_the_clean_slab's_outermost_atom_A": 1.44, "most_displaced_atom_of_the_slab": "Pt, by 0.25 Å", "adatom's_Bader_charge_e": 0.35, "adatom's_Hirshfeld_moment_muB": 0.85, "cell's_moment_muB": 2.06, "change_in_the_work_function_eV": -0.32, "atoms_around_the_adatom_A": "Ni 0.00 0.00 0.00; Pt 0.00 -1.90 -1.41; Pt -1.64 0.95 -1.41; Pt 1.64 0.95 -1.41; Pt 0.00 0.00 -3.48; Pt -2.84 -1.64 -1.44; Pt 2.85 -1.64 -1.44; Pt 0.00 3.29 -1.44"}}, "clean_surface": {"work_function_eV": {"PBEsol": 5.74, "r²SCAN+rVV10": 5.69, "RPBE": 5.46}, "top_layer's_d_band_centre_from_the_Fermi_level_eV": {"PBEsol": {"Pt": -2.2}}, "largest_Hirshfeld_moment_of_an_atom_muB": {"PBEsol": 0.0, "r²SCAN+rVV10": 0.39, "RPBE": 0.0}}, "free_atom": {"moment_muB": {"PBEsol": 2.0, "r²SCAN+rVV10": 2.0, "RPBE": 2.0}}, "notes_on_the_results": {"doubts": ["For the clean slab, the program warned in RPBE that it couldn't rule out a lower magnetic state.", "The clean slab is magnetic in r²SCAN+rVV10 (up to 0.39 μB on an atom), but not in PBEsol and RPBE. That magnetism may be an error of the functional, which its values then carry."]}, "run_times": ["r²SCAN+rVV10 relaxation of a bulk metal in the DFT code (1 atoms): 10 s on 8 vCPUs (AMD EPYC).", "r²SCAN+rVV10 relaxation of a clean slab (64 atoms): 1,389 s on 16 vCPUs (AMD EPYC).", "PBEsol relaxation of a bulk metal in the DFT code (1 atoms): 7 s on 8 vCPUs (AMD EPYC).", "PBEsol relaxation of a clean slab, 2 runs (64 atoms): 61 to 450 s each on 16 vCPUs (AMD EPYC 9755).", "search for sites and paths on the learned potential PET-OMat-S v1.0.0 (65 atoms): 100 s on 8 vCPUs (Intel Xeon).", "PBEsol single points that steer the search in the DFT code, 5 runs (65 atoms): 13 to 15 s each on one H100.", "search for sites and paths on the learned potential PET-OMAD-S v1.0.0, corrected to the DFT points so far, 2 runs (65 atoms): 95 to 130 s each on 8 vCPUs (Intel Xeon).", "PBEsol points that settle a minimum, and its search for lower states, in the DFT code, 2 runs (65 atoms): 27 to 28 s each on one H100.", "PBEsol points that settle a saddle, and its search for lower states, in the DFT code (65 atoms): 42 s on one H100.", "PBEsol single point of a clean slab, with the search for lower states, in the DFT code (64 atoms): 286 s on 16 vCPUs (AMD EPYC).", "PBEsol states of a free atom in the DFT code (1 atoms): 58 s on 8 vCPUs (AMD EPYC).", "PBEsol single points for the adatom's vibrations in the DFT code, 2 runs (65 atoms): 27 to 34 s each on one H100.", "r²SCAN+rVV10 single point of a clean slab, with the search for lower states, in the DFT code (64 atoms): 1,028 s on 16 vCPUs (AMD EPYC 9755).", "r²SCAN+rVV10 states of a free atom in the DFT code (1 atoms): 123 s on 8 vCPUs (AMD EPYC).", "r²SCAN+rVV10 points that settle a minimum, and its search for lower states, in the DFT code, 2 runs (65 atoms): 52 to 57 s each on one H100.", "r²SCAN+rVV10 points that settle a saddle, and its search for lower states, in the DFT code (65 atoms): 80 s on one H100.", "RPBE relaxation of a bulk metal in the DFT code (1 atoms): 8 s on 8 vCPUs (AMD EPYC).", "RPBE relaxation of a clean slab, 2 runs (64 atoms): 93 to 1,305 s each on 16 vCPUs (AMD EPYC 9755, Intel Xeon).", "RPBE single point of a clean slab, with the search for lower states, in the DFT code (64 atoms): 1,497 s on 16 vCPUs (Intel Xeon 6975P-C).", "RPBE states of a free atom in the DFT code (1 atoms): 18 s on 8 vCPUs (AMD EPYC).", "RPBE points that settle a minimum, and its search for lower states, in the DFT code, 2 runs (65 atoms): 31 to 39 s each on one H100.", "RPBE points that settle a saddle, and its search for lower states, in the DFT code (65 atoms): 42 s on one H100."]}